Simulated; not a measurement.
{"formula": "NaBa3SbO6", "space_group": "R-3c", "property": "band gap under pressure", "method": {"name": "r²SCAN, from cells of slightly less and more volume with the shape and atoms relaxed, at 0 K", "program": "dft", "known_error": "In our tests of r²SCAN on nine mostly stiff crystals without moments, the gap's dE/d ln V was on average 1.0 eV from the measured one and its dE/dP 7 meV per GPa, though a soft crystal's error per GPa can be many times that."}, "notes": ["The slopes leave out spin–orbit coupling, which can change them.", "The remaining notes are on the crystal's structure and ground state.", "The gap in r²SCAN is typically 20 to 30% too narrow, by our tests."], "values": {"gap_slope_with_pressure_meV_per_GPa": 71.1, "gap_slope_with_log_volume_eV": -6.43, "least_direct_gap_slope_with_log_volume_eV": -6.39, "hydrostatic_bulk_modulus_GPa": 90.4}, "structure": {"cell": {"a": 10.283, "c": 11.958}, "sites": [["Na", "6a", 0, 0, 0.25], ["Ba", "18e", 0.3502, 0, 0.25], ["Sb", "6b", 0, 0, 0], ["O", "36f", 0.0176, 0.1677, 0.4012]], "relaxed_in": "r²SCAN", "starting_structure": "a calculated one from the Materials Project"}, "ground_state": {"method": "r²SCAN", "program": "dft", "energy_above_hull_meV_per_atom": 0, "band_gap_eV": 3.71, "band_gap_with_spin_orbit_eV": 3.71, "magnetic_order": "none"}, "notes_on_the_results": {"notes": ["With 2% less and more volume (steps of 0.02 in ln V), and the shape and atoms relaxed, the pressure changes by +1.89 and −1.72 GPa, which is a bulk modulus of 90.4 GPa. Each 1% of volume changes a by 0.31% and c by 0.38%.", "The r²SCAN gap changes by +130 meV when squeezed and by −127 meV when stretched, so dE/d ln V is −6.43 eV and dE/dP is 71.1 meV per GPa.", "The least direct gap changes by +129 meV when squeezed and by −127 meV when stretched, so its dE/d ln V is −6.39 eV and its dE/dP is 70.6 meV per GPa."]}, "run_times": {"this_property": ["r²SCAN relaxation in a fixed cell, 5 runs (22 atoms, 112 k-points): from 11 s (1 step) to 17 s (3 steps) on 16 vCPUs (AMD EPYC), summing to 73 s.", "r²SCAN single point with band energies, 3 runs (22 atoms, 32 k-points, bands at 24 k-points): 9 to 10 s each on 16 vCPUs (AMD EPYC), summing to 28 s.", "Together these used 27 vCPU-minutes."]}}